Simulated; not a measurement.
{"formula": "NbC", "space_group": "Fm-3m", "property": "sound speeds, the Debye temperature, and rough estimates of the thermal conductivity", "method": {"name": "Christoffel's equation for sound, starting from the crystal as relaxed in vdW-DF3-opt2", "program": "VASP 6.6.1", "run_in": "vdW-DF3-opt2", "by_quantity": ["Debye temperature, longitudinal speed of sound, transverse speed of sound: vdW-DF3-opt2, from the elastic constants"], "in_general": "The elastic constants, from strained cells in the ground state's own method, give the speeds and the Debye temperature. Cahill's model gives the conductivity of a glass, and Slack's formula a rough one for the crystal, with no scattering calculated and the anharmonicity guessed from Poisson's ratio. In our test on 51 measured crystals, with r²SCAN's elastic constants, Slack's was typically off by a factor of 2.6, either way. The ground state's own program gives the stresses. Our own scripts fit the elastic constants to them, and apply the published formulas."}, "structure": {"cell": {"a": 4.47}, "sites": [["Nb", "4a", 0, 0, 0], ["C", "4b", 0.5, 0.5, 0.5]], "relaxed_in": "vdW-DF3-opt2", "starting_structure": "a measured one from the Crystallography Open Database"}, "values": {"longitudinal_sound_speed_of_a_polycrystal_in_km/s": 8.72, "shear_sound_speed_of_a_polycrystal_in_km/s": 5.2, "Debye_mean_of_the_sound_speeds_in_km/s": 5.72, "highest_sound_speed_in_any_direction_in_km/s": 9.44, "lowest_sound_speed_in_any_direction_in_km/s": 4.69, "acoustic_impedance_of_a_polycrystal_in_MRayl": 68.0, "Debye_temperature_from_the_elastic_constants_in_K": 762, "least_lattice_thermal_conductivity_at_300_K_by_Cahill's_model_in_W/(m_K)": 1.51, "lattice_thermal_conductivity_at_300_K_by_Slack's_formula_in_W/(m_K)": null}, "notes_on_the_results": {"notes": ["Sound, from the elastic constants by VASP's vdW-DF3-opt2: in a polycrystal 8.72 km/s lengthwise and 5.20 in shear, from a bulk modulus of 311 GPa, a shear modulus of 211 GPa and a density of 7.80 g/cm³. Its acoustic impedance is 68.0 MRayl.", "The three waves' speeds in km/s are 9.44, 4.69 and 4.69 along a. Over all directions they range from 4.69 to 9.44.", "Debye temperature: 762 K, from a mean speed of 5.72 km/s, which is over the single crystal's directions and weights the slowest waves most.", "Cahill's model gives 1.51 W/(m K) at 300 K for the conductivity that its lattice would have as a glass, which is roughly the least that it could have.", "In vdW-DF3-opt2 it is a metal, whose electrons carry and scatter heat, so Slack's estimate is left out."]}, "run_times": {"this_calculation": ["The learned potential PET-OMat, finite-difference Hessian to precondition DFT's relaxation, 2 runs (2 atoms): 1 s each on 4 vCPUs (AMD EPYC).", "VASP, vdW-DF3-opt2 relaxation in a fixed cell for the elastic constants, 2 runs (2 atoms, 26×26×26 k-mesh, 1 step): 1.7 to 1.9 min each on 16 vCPUs (Intel Xeon).", "Together these used 58 vCPU-minutes."]}}